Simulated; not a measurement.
{"formula": "Ca3AgGe3", "space_group": "Cmcm", "property": "optical response and colour of a metal", "method": {"name": "r²SCAN", "program": "dft", "known_error": "In our tests on 21 metals, its reflectance near 633 nm missed the measured one by 4 percentage points in the median, but by 19 to 28 in copper, TiN and AuAl₂, and in an earlier test by 38 in VN."}, "notes": ["The spectrum is that of independent particles, without local fields or spin–orbit coupling. The free electrons' damping isn't calculated, but taken as 0.1 eV. The transitions between bands are smeared by 0.1 eV, and their lifetimes, which would smooth peaks and dips, are left out.", "A reflectance is a flat surface's at normal incidence, and the colour is that of its mirror reflection in daylight. They and ε are means over polarisations. The film is free-standing and has that mean ε, and the sunlight is AM1.5G. The sphere is far smaller than the wavelength, and a value for a range is a mean over photon energy.", "The lowest plasmon is taken as the first energy at which ε₁ rises through zero with an ε₂ under 2, or under 5 if that zero is sharp. The strongest peak of energy loss can lie far higher. Over 8 eV ε₁ often grazes zero, so the plasmon can be many eV wide, and another zero could have counted. Its energy hasn't been tested against measurement."], "values": {"unscreened_plasma_energy_of_free_electrons_eV": 2.53, "least_unscreened_plasma_energy_over_polarisations_eV": 0.68, "polarisation_of_plasmon_and_onset": "along a", "lowest_plasmon_eV": 13.27, "interband_onset_eV": 0.38, "reflectance_percent": {"450 nm": 48, "550 nm": 46, "633 nm": 48, "650 nm": 48}, "permittivity_at_633_nm": {"ε1": 4.6, "ε2": 17}, "interband_ε2": {"0.5 eV": 9.1, "0.75 eV": 12, "1 eV": 17, "1.25 eV": 17, "1.5 eV": 18, "2 eV": 17, "3 eV": 13, "5 eV": 5.8}, "colour_CIELAB": {"L*": 74, "a*": 1, "b*": -2, "C*": 2}, "sunlight_absorbed_by_an_opaque_piece_percent": 52, "daylight_through_a_10_nm_film_percent": 27, "width_of_hyperbolic_range_eV": 0.28, "absorption_of_a_small_sphere_in_water_um2_per_um3": {"400 to 700 nm": 15, "700 to 1350 nm": 5.0}, "mean_interband_ε2_from_800_to_2500_nm": 15}, "structure": {"cell": {"a": 4.344, "b": 10.742, "c": 14.134}, "sites": [["Ca", "4c", 0, 0.015, 0.25], ["Ca", "8f", 0, 0.296, 0.1022], ["Ag", "4a", 0, 0, 0], ["Ge", "4c", 0, 0.7257, 0.25], ["Ge", "8f", 0, 0.4123, 0.5996]], "relaxed_in": "r²SCAN", "starting_structure": "a calculated one from the Alexandria database"}, "ground_state": {"method": "r²SCAN", "program": "dft", "energy_above_hull_meV_per_atom": 41, "magnetic_order": "none"}, "notes_on_the_results": {"notes": ["The free electrons' plasma energy is 2.53 eV (3.8 along a, 0.7 along b and 2.0 along c). The plasmon is given for light polarised along a, where the crystal conducts best. That polarisation's ε₁ first rises through zero at 0.94 eV, but with an ε₂ of 13 that is too damped to count as a plasmon. The lowest zero that is sharp, or has little loss, is the plasmon at 13.27 eV.", "Up to 8 eV, the mean ε₂ of the transitions between bands has local peaks of 21 at 1.7 eV and 18 at 2.5 eV. For light polarised along a, the ε₂ of the transitions between bands first reaches 1 at 0.38 eV. A clear window, in which it stays under 1 just above the plasmon, is looked for only where the plasmon lies under 5 eV.", "At 633 nm, depending on the polarisation, it reflects 48% along a, 46% along b and 49% along c, a contrast of 3 points.", "The absorption of a small sphere of it in water has no strong, clear peak between 0.5 and 5 eV, but rises to 87 μm² per μm³ by 5 eV. The sphere's plasmon needs ε₁ near −3.5 and a small ε₂.", "From 0.3 eV, the lowest energy that is looked at, to 0.58 eV the crystal is hyperbolic: ε₁ is negative for one polarisation and positive for another, and in both larger in size than ε₂. The loss matters least at 0.38 eV, where ε is −73 + 26i along a, 18 + 1.2i along b and 22 + 15i along c. Its upper end is set by the negative ε₁, and just beyond it ε is −15 + 16i along a."]}, "run_times": {"this_property": ["r²SCAN single point with independent-particle optics (14 atoms, 225 k-points, 214 bands, k·p interpolation between the k-points): 1.8 min on 16 vCPUs (Intel Xeon)."]}}